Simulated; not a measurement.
{"formula": "C14H12N4O3", "space_group": "P-1", "property": "spin–orbit splittings at the band edges", "method": {"name": "r²SCAN with spin–orbit coupling", "program": "dft", "known_error": "In our tests on 11 semiconductors with no atom heavier than tellurium, r²SCAN's split-off energies were typically 5% under the measured ones (in Carrier and Wei, arXiv:cond-mat/0403409), while its gaps are usually too narrow, and its spin splittings have had only one test against measurement (Sakano et al., arXiv:1205.3005)."}, "notes": ["The bands, and so the gap, were made self-consistent with spin–orbit coupling, with no atom moved.", "The crystal has an inversion, which with time reversal keeps every level twofold, so no band's spins are split.", "Coordinates of k are in the reciprocal axes of the conventional cell.", "The remaining notes are on the crystal's structure and ground state.", "In a crystal of molecules, the gap in r²SCAN+rVV10 was typically 35 to 45% narrower than by G₀W₀ in our tests."], "values": {"r²SCAN_gap_without_the_coupling_eV": 3.31, "r²SCAN_gap_with_the_coupling_eV": 3.31, "valence_top_at": "zone-boundary point k = (0.5, 0, 0)", "conduction_bottom_at": "near k = (0.29, −0.12, 0.42)", "valence_spin_splitting_meV": 0, "valence_spin_splitting_coefficient_α_eV_Å": 0, "conduction_spin_splitting_meV": 0, "conduction_spin_splitting_coefficient_α_eV_Å": 0}, "structure": {"cell": {"a": 6.722, "b": 7.349, "c": 12.387, "alpha": 86.88, "beta": 89.97, "gamma": 79.05}, "sites": [["C", "2i", 0.0034, 0.4584, 0.2607], ["C", "2i", 0.0832, 0.4468, 0.3649], ["C", "2i", 0.1054, 0.5246, 0.1742], ["C", "2i", 0.0984, 0.883, 0.886], ["C", "2i", 0.1942, 0.0587, 0.729], ["C", "2i", 0.2457, 0.9506, 0.6288], ["C", "2i", 0.2663, 0.9759, 0.4402], ["C", "2i", 0.2673, 0.5012, 0.3824], ["C", "2i", 0.2881, 0.5818, 0.1926], ["C", "2i", 0.3203, 0.744, 0.0114], ["C", "2i", 0.3465, 0.273, 0.9742], ["C", "2i", 0.3702, 0.5692, 0.2967], ["C", "2i", 0.4557, 0.9002, 0.8569], ["C", "2i", 0.4857, 0.7938, 0.9572], ["H", "2i", 0.0031, 0.3929, 0.4316], ["H", "2i", 0.0543, 0.0768, 0.1475], ["H", "2i", 0.0445, 0.5305, 0.0932], ["H", "2i", 0.032, 0.1166, 0.7286], ["H", "2i", 0.1401, 0.5829, 0.7533], ["H", "2i", 0.1604, 0.8829, 0.4299], ["H", "2i", 0.1896, 0.2617, 0.9853], ["H", "2i", 0.2496, 0.0863, 0.3771], ["H", "2i", 0.2741, 0.1747, 0.7285], ["H", "2i", 0.3312, 0.4919, 0.4633], ["H", "2i", 0.4196, 0.8946, 0.4418], ["H", "2i", 0.5142, 0.6104, 0.3092], ["O", "2i", 0.2255, 0.0664, 0.5409], ["O", "2i", 0.294, 0.7841, 0.6278], ["O", "2i", 0.4181, 0.0418, 0.1999], ["N", "2i", 0.1251, 0.7848, 0.9773], ["N", "2i", 0.2468, 0.9427, 0.8269], ["N", "2i", 0.3935, 0.6518, 0.1058], ["N", "2i", 0.4021, 0.3573, 0.8855]], "relaxed_in": "r²SCAN+rVV10", "starting_structure": "a measured one from the Crystallography Open Database"}, "ground_state": {"method": "r²SCAN+rVV10", "program": "dft", "energy_above_hull_meV_per_atom": 244, "magnetic_order": "none"}, "notes_on_the_results": {"notes": ["Without the coupling, neither edge is a threefold level that lies clear of the other bands, so no split-off energy is given.", "The remaining notes are on the crystal's structure and ground state.", "Its volume ends 7% smaller than in the measured structure from which it began. The calculation leaves out thermal and zero-point expansion."]}, "run_times": {"this_property": ["r²SCAN single point, 2 runs (66 atoms): 8 s (18 k-points) and 33 s (80 k-points) on 16 vCPUs (Intel Xeon).", "r²SCAN single point with band energies, 3 runs (66 atoms, 18 k-points): from 8 s (bands at 15 k-points) to 77 s (bands at 88 k-points) on 16 vCPUs, summing to 1.9 min.", "r²SCAN+SOC single point with band energies (66 atoms, 18 k-points, with a search for the band edges over many further k-points): 44 s on 16 vCPUs (Intel Xeon).", "Together these used 53 vCPU-minutes."]}}